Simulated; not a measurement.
{"material": "Ce(111) on Hf-ended HfB₂(0001) (aluminium diboride structure)", "family": "metal films on borides", "design": {"metal": "Ce(111)", "substrate": "HfB2(0001):Hf"}, "method": "The DFT code. r²SCAN+rVV10 with PAW at 450 eV, with spin where the film is Fe, Co, Ni or Cr. A film of four planes (six for Ga, Sb and Bi) is strained to share a cell with the ceramic's slab, usually of up to 140 atoms. PET-MAD picks the best of 16 placings, and DFT relaxes the ceramic's upper half and the film's two nearest planes, with the rest of the film rigid. Each material's crystal and surface energy were calculated once beforehand, and aren't among a design's timed runs.", "check_against_measurements": {"summary": "The work of adhesion was compared with published wetting, mostly read at second hand (Samsonov 1973, Passerone 2006 and 2007, and others). Nearly all is of liquid drops, whose works were divided by 0.78, the median ratio of the liquids' measured tensions to the calculated surface energies. On 18 pairs, changes were 1.21 J/m² off, against 1.36 for predicting none. All 18 were calculated to wet fully, though 13 were measured at over 90°, perhaps on oxidised faces. Each value is then twice the metal's surface energy, whatever the substrate. With one disputed pair, Cu on TiB₂, the method is no better than predicting no change. The height is unchecked. Those pairs are all on TiB₂, ZrB₂ and HfB₂, so the other borides are unchecked, as are films of Sb, Bi and compounds.", "properties": {"work of adhesion": {"bar": "missed, with an error in a change of 1.21 J/m² where at most 0.45 was allowed, and 55% of signs right where 80% were needed", "least_change_taken_as_resolved": "1.3 J/m²"}}}, "no_result": "A structure did not settle.", "run_times": ["search of a film's placings with PET-MAD (91 atoms): 42 s on 16 vCPUs (AMD EPYC).", "r²SCAN+rVV10 relaxation of a slab, 8 runs (28 to 91 atoms): 751 to 5,511 s each on 16 vCPUs (AMD EPYC, Intel Xeon).", "r²SCAN+rVV10 relaxation of a slab (63 atoms): 47 s on 16 vCPUs (Intel Xeon)."]}